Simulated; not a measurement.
{"title": "Dissociative adsorption, on bare anatase TiO₂(101): N₂H₄ dissociates at a bond to H", "sort": "dissociative adsorption", "process": "Steps of this sort occur in chemical vapour and atomic layer deposition. These molecules and this surface are one of many combinations that were calculated for comparison, and need not be a working process.", "equation": "N₂H₄ → NHNH₂* + H*", "notation": "A star marks what is bound to the surface.", "surface": "bare anatase TiO₂(101)", "molecules": ["N₂H₄, hydrazine"], "series": [{"series": "on several surfaces: N₂H₄ dissociates at a bond to H", "what_changes": "the surface", "here": "bare anatase TiO₂(101)"}, {"series": "on bare anatase TiO₂(101): HY dissociates at a bond to H", "what_changes": "the molecule HY", "here": "N₂H₄"}], "method": {"slab": "The slab was cut from the bulk crystal, with 4 corrugated layers, of which the lowest is held. Its back is bare and relaxed. The cell has r²SCAN+rVV10's own lattice constants. For this record DFT relaxed all but the 36 held atoms of the slab's 144 (Ti₄₈O₉₆), in a periodic cell of 11.33 by 10.25 Å at 90° (1.16 nm²) that is 27.5 Å high. Any DFT that went into making the slab beforehand, as for its lattice constants, was done in our DFT code, another plane-wave PAW code.", "dft": "Plane-wave PAW DFT in VASP 6.6.1, with a cutoff of 500 eV, the Γ point alone, Gaussian smearing of 0.01 eV and a dipole correction. Each gas is one molecule in a box, at the same cutoff. The PAW datasets are VASP's H_GW, N_GW_new, O_GW_new and Ti_sv_GW, whose projectors are applied in real space on slabs. Structures were converged on r²SCAN+rVV10's own forces, to 0.03 eV/Å unless a doubt says otherwise, by our optimiser, in which a learned potential only chooses the next point. Each energy is then a single point from a fresh start, with its total moment held at a whole number. Where a closed shell on a slab had orbitals that polarise easily, or a narrow gap, a start with opposed moments was tried too, and a triplet if that won, if the gap was narrow or, in r²SCAN+rVV10, if one atom had filled and empty levels close together. A molecule with a small gap was tried at other total moments. Other methods began from r²SCAN+rVV10's moments, and on a slab kept an open shell's total. The lowest state is given, and that search can miss a lower one. The values in HSE06-D3(BJ), rev-vdW-DF2 and RPBE are such single points on r²SCAN+rVV10's structures, and not those methods' own minima or saddles. RPBE has no dispersion term, so can put a state that dispersion binds, as it does a large adsorbed molecule, far too high. Short launches in RPBE start each run, seed its spins, and print the charges of r²SCAN+rVV10's orbitals, which they then hold still. Their energies and forces, of which VASP can warn, aren't used.", "search": "Paths were searched with the potential PET-MAD (PET-MAD-S 1.6, learned from r²SCAN without spin), with D3(BJ) added. From 5 choices of reacting atoms it relaxed 195 poses with the bonds half made, tried to climb from 32 of them to saddles, and drove the bonds from 20 other starts, and found 49 paths, repeats included. The choices were of these sorts: with the molecule's H brought to an O atom bonded to two Ti, and its N to a Ti atom bonded to five O, across the bond between those; with the molecule's H brought to an O atom bonded to two Ti, and its N to a Ti atom bonded to five O; with the molecule's H brought to an O atom bonded to three Ti, and its N to a Ti atom bonded to five O, across the bond between those; with the molecule's H brought to an O atom bonded to three Ti, and its N to a Ti atom bonded to five O. A second learned potential made 149 further searches for saddles and relaxed 200 poses of the adsorbed gas. 6 of the lowest paths were then tried in DFT. The record gives one that runs downhill from the gas if there is one, and otherwise the lowest, preferring those without side reactions. Each saddle has a negative curvature in DFT, and was followed down on both sides. A lower path, or another reaction altogether, may exist. Any barrier between the gas and the path's start wasn't searched for in DFT.", "zero_point_terms": "They are harmonic, from the vibrations of 15 atoms at and around the reacting bonds, with all the others held. Each is for r²SCAN+rVV10's own states, and needn't suit a method whose value is between others. DFT's are from central differences of 0.03 Å, which soften the turning of an X–H, so that a free H₂'s or HF's reads up to about 200i cm⁻¹. "}, "known_errors": ["This sort of step missed our check against measurements. Against 2 measured activation energies of water's and methanol's sticking on Si(001), with zero-point terms added, r²SCAN+rVV10 was off by 0.45 eV on average (123% of their mean size), and too low in each. On the same structures the error was 0.27 eV (74%) in HSE06-D3(BJ), 0.33 eV (92%) in rev-vdW-DF2, 0.15 eV (40%) in RPBE. An apparent activation energy of sticking is only a rough measure of the saddle's energy from the gas. No precursor was checked. These checks, and any counts of repeated searches, are from calculations in our DFT code, another code. On our DFT code's structures for 81 cases, VASP's barriers and energies differed from that code's by a mean 0.016 eV in r²SCAN+rVV10 (1.4% of their mean size), by 0.009 eV or less in HSE06-D3(BJ) and RPBE (under 1%), and by 0.031 eV in rev-vdW-DF2 (3%). In the 38 quickest of 64 cases that were repeated whole, r²SCAN+rVV10's values differed by a median 0.013 eV (1%). But three of those searches ended with another path or site, and had values up to fourfold, or 1.5 eV, apart.", "In 97 random steps of this kind, searched with one potential, a second search with twice the tries found a path more than 0.1 eV lower, or one with no barrier, in 16, where barriers averaged 0.9 eV. Three slower ones hadn't ended, and neither search can find a mechanism that wasn't among its routes.", "In our DFT code, a finer k-mesh moved barriers and reaction energies by under 0.01 eV on average (under 1%), and by 0.17 eV at most.", "Energies are electronic ones, extrapolated to no smearing, with no zero-point, thermal or entropy terms and no spin–orbit coupling. They hold for this slab and coverage, and the slab's size wasn't varied for this case."], "doubts": ["Some of these results are doubtful; see the notes after them."], "reacting_bonds": {"site_and_mechanism": "with the molecule's H brought to an O atom bonded to two Ti, and its N to a Ti atom bonded to five O", "bonds_to_form": ["H147–O139", "N145–Ti135"], "bonds_to_break": ["H147–N145"]}, "outcome": "One saddle was found on the path.", "values": [{"quantity": "barrier", "definition": "The energy of the saddle less that of the adsorbed complex. The path itself starts 0.60 eV above the latter, and no barrier between those two was calculated.", "eV": {"r²SCAN+rVV10": 1.11, "HSE06-D3(BJ)": 1.24, "rev-vdW-DF2": 1.01, "RPBE": 1.21}, "agreement": "The slab's 3 methods with dispersion span 0.23 eV, or 21% of r²SCAN+rVV10's value.", "zero_point_term_to_add_eV": {"r²SCAN+rVV10": -0.17}}, {"quantity": "saddle's energy from the gas", "definition": "The energy of the saddle less that of the reactants apart. It's negative where the saddle lies below the gas's level.", "eV": {"r²SCAN+rVV10": -0.36, "HSE06-D3(BJ)": -0.18, "rev-vdW-DF2": -0.31, "RPBE": 0.58}, "agreement": "The slab's 3 methods with dispersion agree on the sign, and span 0.18 eV, or 50% of r²SCAN+rVV10's value. RPBE, without dispersion, has the opposite sign to r²SCAN+rVV10.", "zero_point_term_to_add_eV": {"r²SCAN+rVV10": -0.08}}, {"quantity": "reverse barrier", "definition": "The energy of the saddle less that of the path's end.", "eV": {"r²SCAN+rVV10": 0.2, "HSE06-D3(BJ)": 0.27, "rev-vdW-DF2": 0.13, "RPBE": 0.26}, "agreement": "The slab's 3 methods with dispersion span 0.14 eV, or 70% of r²SCAN+rVV10's value.", "zero_point_term_to_add_eV": {"r²SCAN+rVV10": -0.09}}, {"quantity": "adsorption energy", "definition": "The energy of the adsorbed complex less that of the reactants apart. It's negative where the gas binds, before it reacts. Only places near the reacting sites were searched.", "eV": {"r²SCAN+rVV10": -1.47, "HSE06-D3(BJ)": -1.43, "rev-vdW-DF2": -1.31, "RPBE": -0.64}, "agreement": "The slab's 3 methods with dispersion agree on the sign, and span 0.16 eV, or 11% of r²SCAN+rVV10's value. RPBE, without dispersion, has the same sign as r²SCAN+rVV10.", "zero_point_term_to_add_eV": {"r²SCAN+rVV10": 0.09}}, {"quantity": "reaction energy", "definition": "The energy of the path's end less that of the reactants apart. It's negative where the step releases energy. The product is the minimum in which this path ends, and may not be the lowest.", "eV": {"r²SCAN+rVV10": -0.55, "HSE06-D3(BJ)": -0.45, "rev-vdW-DF2": -0.44, "RPBE": 0.32}, "agreement": "The slab's 3 methods with dispersion agree on the sign, and span 0.11 eV, or 20% of r²SCAN+rVV10's value. RPBE, without dispersion, has the opposite sign to r²SCAN+rVV10.", "zero_point_term_to_add_eV": {"r²SCAN+rVV10": 0.01}}, {"quantity": "reaction energy to the lowest product found", "definition": "The same equation's energy, to the lowest product of a separate search over sites and conformers, which a learned potential proposed and DFT relaxed. No path to that product was calculated. This case's series take this value. Its route or site, before it relaxed: with the molecule's H brought to an O atom bonded to two Ti, and its N to a Ti atom bonded to five O, across the bond between those. In it Ti133 is bonded to N145, O127, O128, O139, N146, O123 and O109; O139 is bonded to H147, Ti115 and Ti133; N145 is bonded to H148, N146 and Ti133; H147 is bonded to O139.", "eV": {"r²SCAN+rVV10": -0.72, "HSE06-D3(BJ)": -0.64, "rev-vdW-DF2": -0.59, "RPBE": 0.18}, "agreement": "The slab's 3 methods with dispersion agree on the sign, and span 0.13 eV, or 18% of r²SCAN+rVV10's value. RPBE, without dispersion, has the opposite sign to r²SCAN+rVV10."}], "rate_constants": {"about": "log₁₀ of rates in s⁻¹ over one saddle at one site, by harmonic transition-state theory. Each takes its method's energies, and r²SCAN+rVV10's quantum vibrations of the atoms that the zero-point terms cover, with those under 50 cm⁻¹ raised to that. The spread is that of the methods with dispersion. It isn't the whole error, since tunnelling, other paths, anharmonic motion and the other atoms' entropy are left out. None is given where a barrier is too low for the theory, or from a molecule that the method binds by under 3kT. They haven't been checked against measurements, and aren't rates of growth or etching.", "tables": [{"of": "From the gas over the saddle. It's for a free site and an ideal gas at 1 Torr, and holds while adsorbed molecules mostly desorb again. None is given where they would mostly fill the site.", "rates": [{"celsius": 300, "log10_per_second": {"r²SCAN+rVV10": null, "HSE06-D3(BJ)": null, "rev-vdW-DF2": 4.2, "RPBE": -3.6}}, {"celsius": 400, "log10_per_second": {"r²SCAN+rVV10": 4.1, "HSE06-D3(BJ)": 2.8, "rev-vdW-DF2": 3.8, "RPBE": -2.9}, "spread_in_decades": 1.3}]}, {"of": "From the adsorbed complex over the saddle. The molecule can desorb instead, so this doesn't rank gases by how readily they react.", "rates": [{"celsius": 100, "log10_per_second": {"r²SCAN+rVV10": -0.8, "HSE06-D3(BJ)": -2.6, "rev-vdW-DF2": 0.6, "RPBE": -2.2}, "spread_in_decades": 3.2}, {"celsius": 200, "log10_per_second": {"r²SCAN+rVV10": 1.9, "HSE06-D3(BJ)": 0.5, "rev-vdW-DF2": 3.0, "RPBE": 0.8}, "spread_in_decades": 2.5}, {"celsius": 300, "log10_per_second": {"r²SCAN+rVV10": 3.7, "HSE06-D3(BJ)": 2.5, "rev-vdW-DF2": 4.6, "RPBE": 2.8}, "spread_in_decades": 2.1}, {"celsius": 400, "log10_per_second": {"r²SCAN+rVV10": 4.9, "HSE06-D3(BJ)": 3.9, "rev-vdW-DF2": 5.7, "RPBE": 4.1}, "spread_in_decades": 1.8}]}, {"of": "Backwards from the path's end over the saddle.", "rates": [{"celsius": 100, "log10_per_second": {"r²SCAN+rVV10": 10.9, "HSE06-D3(BJ)": 9.9, "rev-vdW-DF2": 11.8, "RPBE": 10.1}, "spread_in_decades": 1.9}, {"celsius": 200, "log10_per_second": {"r²SCAN+rVV10": 11.2, "HSE06-D3(BJ)": 10.4, "rev-vdW-DF2": 11.9, "RPBE": 10.5}, "spread_in_decades": 1.5}, {"celsius": 300, "log10_per_second": {"r²SCAN+rVV10": 11.4, "HSE06-D3(BJ)": 10.7, "rev-vdW-DF2": 12.0, "RPBE": 10.8}, "spread_in_decades": 1.3}, {"celsius": 400, "log10_per_second": {"r²SCAN+rVV10": 11.5, "HSE06-D3(BJ)": 10.9, "rev-vdW-DF2": 12.0, "RPBE": 11.0}, "spread_in_decades": 1.1}]}]}, "notes": ["HSE06-D3(BJ)'s exact exchange is on VASP's coarser grid (PRECFOCK = Fast). "], "states": {"about": "All of these are r²SCAN+rVV10's, unless a key names another method. An atom's number is its place in the cell, and a bonded neighbour is any atom within about 1.3 times the sum of the covalent radii, which at a saddle can be a mere contact. Energies count from the surface before the step, with any arriving gas far away. An imaginary wavenumber is from DFT's curvature along a direction that the optimiser's model gave, so its size is roughly a lower limit. Stiff vibrations are the harmonic ones above 1300 cm⁻¹, of the atoms around the reacting bonds alone. A slab's gap and edges are those of the whole thin slab at its k-points, surface states and underside included, so they aren't the material's own. Where a molecule has no bound empty level, its LUMO is a state of its box. The dipole is the whole cell's, and is positive where its positive end is on top. Bader's charges are from VASP's smooth valence density, in basins that critic2 found, and in tests lay up to 0.23 e from those of our DFT code (about 6% of Si's, and 10% of H's). ", "in_order": [{"state": "the surface before the step", "is": "a minimum", "bonded_neighbours_Å": {"Ti135": "O111 1.77, O141 1.82, O129 1.97, O131 1.97, O122 2.03", "O139": "Ti133 1.82, Ti115 1.83"}, "bader_charges_e": {"Ti135": 2.27, "O139": -1.03}, "gap_eV": {"r²SCAN+rVV10": 2.89, "HSE06-D3(BJ)": 4.04}, "band_edges_from_the_vacuum_eV": {"r²SCAN+rVV10": {"highest_filled": -7.86, "lowest_empty": -4.97}, "HSE06-D3(BJ)": {"highest_filled": -8.58, "lowest_empty": -4.55}}, "dipole_e_Å": 0.0}, {"state": "the arriving gas", "is": "a molecule of N₂H₄", "lengths_Å": {"H147–N145": 1.02}, "stiff_vibrations_per_cm": [1328, 1666, 1680, 3418, 3430, 3524, 3530], "bonded_neighbours_Å": {"N145": "H148 1.01, H147 1.02, N146 1.43", "H147": "N145 1.02"}, "bader_charges_e": {"N145": -0.81, "H147": 0.4}, "homo_lumo_gap_eV": {"r²SCAN+rVV10": 5.76, "HSE06-D3(BJ)": 6.31}}, {"state": "the adsorbed complex", "is": "a minimum off the path, the lowest that was found with the gas whole, which may lie at another site", "energy_eV": -1.47, "lengths_Å": {"H147–N145": 1.02, "N145–Ti133": 2.22, "H148–Ti133": 2.7}, "stiff_vibrations_per_cm": [1491, 1613, 1686, 3377, 3424, 3436, 3493], "bonded_neighbours_Å": {"Ti133": "O139 1.86, O109 1.88, O128 1.97, O127 1.98, O123 2.02, N145 2.22", "N145": "H148 1.02, H147 1.02, N146 1.46, Ti133 2.22", "H147": "N145 1.02", "H148": "N145 1.02"}, "bader_charges_e": {"Ti133": 2.31, "N145": -0.88, "H147": 0.46, "H148": 0.45, "sum over the atoms from the gas": 0.14}, "gap_eV": {"r²SCAN+rVV10": 1.67, "HSE06-D3(BJ)": 2.82}, "dipole_e_Å": 0.25, "other_bonds_since_the_reactants": "Ti133–N145 formed"}, {"state": "the path's start", "is": "a minimum", "energy_eV": -0.87, "lengths_Å": {"H147–O139": 2.14, "N145–Ti135": 2.24, "H147–N145": 1.02}, "other_bonds_since_the_reactants": "Ti135–N146 formed"}, {"state": "the saddle", "is": "a saddle", "energy_eV": -0.36, "lengths_Å": {"H147–O139": 1.18, "N145–Ti135": 2.11, "H147–N145": 1.38}, "angles_deg": {"N145–H147–O139": 163, "H147–N145–Ti135": 112}, "imaginary_wavenumber_per_cm": 956, "stiff_vibrations_per_cm": [1359, 1429, 1463, 1615, 3321, 3475, 3534], "bonded_neighbours_Å": {"Ti135": "O141 1.83, O122 2.03, O131 2.03, O129 2.05, O111 2.13, N145 2.11, N146 2.16", "O139": "H147 1.18, Ti133 1.91, Ti115 2.02", "N145": "H148 1.02, N146 1.41, Ti135 2.11", "H147": "O139 1.18"}, "bader_charges_e": {"Ti135": 2.25, "O139": -1.21, "N145": -0.83, "H147": 0.6, "sum over the atoms from the gas": 0.3}, "gap_eV": {"r²SCAN+rVV10": 2.21, "HSE06-D3(BJ)": 3.26}, "dipole_e_Å": 0.73, "other_bonds_since_the_reactants": "Ti135–N146 formed"}, {"state": "the path's end", "is": "a minimum", "energy_eV": -0.55, "lengths_Å": {"H147–O139": 0.98, "N145–Ti135": 2.0, "H147–N145": 2.21}, "stiff_vibrations_per_cm": [1392, 1617, 3433, 3455, 3554, 3567], "bonded_neighbours_Å": {"Ti135": "O141 1.85, O131 2.00, O129 2.09, O122 2.10, O111 2.17, N145 2.00, N146 2.13", "O139": "H147 0.98, Ti133 1.98, Ti115 2.07", "N145": "H148 1.02, N146 1.41, Ti135 2.00", "H147": "O139 0.98"}, "bader_charges_e": {"Ti135": 2.23, "O139": -1.28, "N145": -0.79, "H147": 0.66, "sum over the atoms from the gas": 0.37}, "gap_eV": {"r²SCAN+rVV10": 1.97, "HSE06-D3(BJ)": 3.01}, "dipole_e_Å": 0.69, "other_bonds_since_the_reactants": "Ti135–N146 formed, and O111–Ti135 lengthened by over a fifth"}]}, "structures": {"about": "Positions in Å of the reacting groups and the atoms that hold them, with the vacuum along +z. The slab is periodic in its plane, so two bonded atoms may be printed a cell apart. The minima and saddles are r²SCAN+rVV10's.", "the path's start": "O111 3.77 7.13 16.57; Ti115 1.87 3.86 17.28; O122 3.77 4.22 17.48; O129 1.81 5.71 17.89; O131 5.73 5.71 17.89; Ti133 1.90 1.07 17.93; Ti135 3.77 6.10 18.22; O139 1.90 2.69 18.79; O141 3.77 7.77 18.96; N145 3.05 5.18 20.14; N146 4.48 5.17 20.15; H147 2.66 4.23 20.07; H148 2.66 5.71 20.91; H149 4.87 4.23 20.07; H150 4.88 5.70 20.92", "the saddle": "O111 3.79 7.14 16.59; Ti115 1.88 3.94 17.18; O122 3.78 4.25 17.36; O129 1.80 5.73 17.88; O131 5.74 5.67 18.02; Ti133 1.93 1.09 17.94; Ti135 3.77 6.00 18.39; O139 2.01 2.78 18.83; O141 3.73 7.73 18.99; N145 3.01 4.81 19.95; N146 4.38 5.00 20.20; H147 2.53 3.61 19.49; H148 2.44 5.28 20.65; H149 4.92 4.14 20.09; H150 4.61 5.51 21.06", "the path's end": "O111 3.80 7.15 16.57; Ti115 1.92 3.98 17.21; O122 3.79 4.26 17.40; O129 1.82 5.71 17.99; O131 5.75 5.65 18.09; Ti133 1.91 1.00 17.88; Ti135 3.83 6.07 18.45; O139 1.96 2.72 18.84; O141 3.71 7.84 18.95; N145 3.19 5.15 20.10; N146 4.46 5.66 20.44; H147 2.54 3.12 19.51; H148 2.46 5.65 20.62; H149 5.14 4.94 20.65; H150 4.50 6.46 21.07"}, "notes_on_the_results": {"doubts": ["The path's start lies 0.60 eV above the adsorbed complex. No path up to it was converged, so a higher saddle may lie there. Or a much easier way may start from that complex."]}, "run_times": ["search for the step's paths with the learned potential PET-MAD and D3(BJ) (150 atoms): 5,578 s on 16 vCPUs (Intel Xeon).", "first guesses at the step's saddles with the learned potential PET-MAD and D3(BJ) (150 atoms): 733 s on 16 vCPUs (AMD EPYC).", "searches for saddles and their ends with a learned potential, and not DFT, 3 runs (150 atoms): 14 to 88 s each on one shared H100.", "turning groups about their bonds, with no energies: 5 s on 4 vCPUs (AMD EPYC).", "relaxations with a learned potential, and not DFT, 2 runs (150 atoms): 37 to 51 s each on one shared H100.", "checks of the proposed structures with the learned potential PET-MAD and D3(BJ), 2 runs (150 atoms): 25 to 313 s each on 8 vCPUs (AMD EPYC, Intel Xeon).", "r²SCAN+rVV10 relaxation in VASP, with the learned potential PET-MAD choosing the steps, 9 runs (144 to 150 atoms): 780 to 3,773 s each on 32 vCPUs (AMD EPYC, Intel Xeon).", "r²SCAN+rVV10 single point in VASP, after a rough start in RPBE, 12 runs (144 to 150 atoms): 431 to 5,176 s each on 32 vCPUs (AMD EPYC, Intel Xeon).", "r²SCAN+rVV10 relaxation of a molecule in VASP, with the learned potential PET-MAD choosing the steps (6 atoms): 188 s on 8 vCPUs (AMD EPYC).", "r²SCAN+rVV10 single point of a molecule in VASP, after a rough start in RPBE (6 atoms): 118 s on 8 vCPUs (AMD EPYC).", "r²SCAN+rVV10 search for saddles and their ends in VASP, with the learned potential PET-MAD choosing the steps (150 atoms): 8,887 s on 32 vCPUs (AMD EPYC).", "search for the lowest product with the learned potential PET-MAD and D3(BJ) (150 atoms): 704 s on 16 vCPUs (Intel Xeon).", "rev-vdW-DF2 single point in VASP, after a rough start in RPBE, 5 runs (144 to 150 atoms): 345 to 753 s each on 16 vCPUs (AMD EPYC, Intel Xeon).", "RPBE single point in VASP, after a rough start in RPBE, 5 runs (144 to 150 atoms): 331 to 681 s each on 16 vCPUs (AMD EPYC, Intel Xeon).", "HSE06-D3(BJ) single point in VASP, after a rough start in RPBE, 5 runs (144 to 150 atoms): 2,200 to 7,589 s each on 32 vCPUs (AMD EPYC, Intel Xeon).", "rev-vdW-DF2 single point of a molecule in VASP, after a rough start in RPBE (6 atoms): 43 s on 8 vCPUs (AMD EPYC).", "RPBE single point of a molecule in VASP, after a rough start in RPBE (6 atoms): 24 s on 8 vCPUs (AMD EPYC).", "HSE06-D3(BJ) single point of a molecule in VASP, after a rough start in RPBE (6 atoms): 35 s on 8 vCPUs (AMD EPYC).", "r²SCAN+rVV10 force constants by finite differences in VASP, 4 runs (144 to 150 atoms): 9,139 to 17,533 s each on 32 vCPUs (AMD EPYC).", "r²SCAN+rVV10 force constants by finite differences in VASP (6 atoms): 969 s on 8 vCPUs (AMD EPYC)."]}